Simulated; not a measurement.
{"formula": "LiAg3Pt2O6", "space_group": "C2/m", "property": "electric field gradients and quadrupole couplings", "method": {"name": "r²SCAN", "program": "dft", "known_error": "In our tests on 74 crystals, 83 quadrupole couplings of various elements lay typically 10% from the measured ones, and within 25% four times in five, though small ones can be far off."}, "notes": ["The gradients are for atoms at rest. Vzz is the tensor's principal value of largest size. A coupling is the size of eQVzz/h, for the isotope's tabulated quadrupole moment Q (Stone, IAEA, INDC(NDS)-0833, 2021). A site's number counts its element's sites in the structure's order.", "Spin–orbit coupling is left out, which can move the gradients at and beside Pt. In our tests it moved some heavy elements' by next to nothing, and Bi's in Bi₂Se₃ by over half.", "The remaining notes are on the crystal's structure and ground state.", "r²SCAN puts Cu's and Ag's filled d levels too high, so such a compound's gap is typically 0.8 to 1.5 eV too narrow, and can close."], "values": {"sites": {"Li": {"Vzz_1e21_V_per_m2": 0.015, "asymmetry": 0.15, "Vzz_axis": "at 55° to its shortest bond (to O)", "isotope": "7Li", "quadrupole_coupling_size_MHz": 0.014, "highest_NQR_line_MHz": 0.007}, "Ag1": {"Vzz_1e21_V_per_m2": -17.0, "asymmetry": 0.08}, "Ag2": {"Vzz_1e21_V_per_m2": -17.1, "asymmetry": 0.04}, "Pt": {"Vzz_1e21_V_per_m2": null}, "O1": {"Vzz_1e21_V_per_m2": -12.7, "asymmetry": 0.14, "isotope": "17O", "quadrupole_coupling_size_MHz": 7.86, "highest_NQR_line_MHz": 2.35}, "O2": {"Vzz_1e21_V_per_m2": -12.6, "asymmetry": 0.14, "isotope": "17O", "quadrupole_coupling_size_MHz": 7.77, "highest_NQR_line_MHz": 2.32}}}, "structure": {"cell": {"a": 5.292, "b": 9.168, "c": 6.472, "beta": 105.98}, "sites": [["Li", "2a", 0, 0, 0], ["Ag", "2d", 0, 0.5, 0.5], ["Ag", "4h", 0, 0.1719, 0.5], ["Pt", "4g", 0, 0.3333, 0], ["O", "4i", 0.3971, 0, 0.1638], ["O", "8j", 0.1157, 0.1707, 0.8362]], "relaxed_in": "r²SCAN", "starting_structure": "a calculated one, made by putting other elements into a structure from the Materials Project or the Crystallography Open Database and relaxing it with the learned potential PET-OMat"}, "ground_state": {"method": "r²SCAN", "program": "dft", "energy_above_hull_meV_per_atom": 0, "magnetic_order": "none"}, "notes_on_the_results": {"notes": ["In 10²¹ V/m², Vzz comes out as +3.78 (asymmetry 0.01) at Pt. That isn't given as a value, since it's what is left of large parts that cancel, on which our codes have disagreed."]}, "run_times": {"this_property": ["r²SCAN single point with electric field gradients (12 atoms, 240 k-points): 13 s on 4 vCPUs (AMD EPYC)."]}}